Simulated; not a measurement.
{"material": "amorphous SiO₂/largely crystalline HfO₂ with an oxide layer of 75% Cs and 25% Mg", "family": "dipole layers between amorphous silica and largely crystalline hafnia", "design": {"dopant": "Cs", "codopant": "Mg", "share": 25}, "added_cations_1e14_per_cm2": {"Cs": 5.44, "Mg": 1.81}, "method": "Learned potentials made this structure. NEP89 quenched the two films, and PET-MAD relaxed them, and then, with every mass set to 25 u, melted the middle of the stack at 5000 K, held it at 3200 K for 4.5 ps, cooled it to 1400 K in 9 ps and then to 100 K, and relaxed it. r²SCAN at 500 eV (PAW, Γ point, dipole correction) then relaxed it for up to 12 steps, towards 0.12 eV/Å. Atoms tagged 0 stayed where the potentials put them, and those tagged 2 moved as one body. The undoped stacks' and crystalline oxides' values were calculated beforehand in the DFT code, with the same PAW files. A threshold shift is the vacuum step of a blank, which is the same stack with a layer of HfO₂, less this stack's.", "check_against_measurements": "This method missed its check: for six elements, differences between mean shifts were 0.32 V off, where 0.25 was allowed and predicting no change gives 0.44. That supports a large change's direction, and not its size. The other quantities are unchecked. No measured shift was compared for Cs.", "limits": "There is no silicon channel, gate metal or fixed charge, and the layer was put at the interface by hand. The potentials have no explicit long-range electrostatics. PET-MAD's energies favour large dipoles more than r²SCAN's do, so it probably exaggerates differences between layers. The slab's free faces can set its gap. The melt's height is fixed by an assumed volume for each oxide, which the added thickness mostly repeats.", "note": "This is one small glass. Its step scatters from glass to glass by 0.6 to 1.2 V, depending on the layer, so only the mean of many is a prediction. A state's shares are as the DFT code divides it among the atoms, and another division would give other shares.", "zero_of_the_shifts": "The blank only adds HfO₂ to HfO₂, which should shift nothing, yet its vacuum step lies 0.26 ± 0.05 V from that of the stack with no layer, for an unknown cause. So the zero of these shifts is unsure by about that much, and those from the blank were mostly more negative than the measured ones.", "threshold_shift_of_all_cells_V": {"mean": -1.752, "standard_error": 0.116, "cells": 122, "mean_from_the_stack_with_no_layer": -1.481}, "r2SCAN": {"vacuum_step_hafnia_less_silica_eV": 2.013, "slab_gap_eV": 1.817, "highest_filled_state_shares": {"Si": 0.0, "O": 0.92, "Hf": 0.03, "Cs": 0.04, "Mg": 0.01}, "lowest_empty_state_shares": {"Si": 0.28, "O": 0.68, "Hf": 0.0, "Cs": 0.04, "Mg": 0.0}, "threshold_shift_V": -4.035, "largest_force_left_eV_per_angstrom": 0.107, "dopants": {"Cs": {"effective_coordination_number": 5.23, "oxygen_bond_angstrom": 3.022, "share_of_its_oxygens_on_Si": 0.5, "share_of_its_oxygens_on_Hf": 0.5}, "Mg": {"effective_coordination_number": 3.84, "oxygen_bond_angstrom": 1.932, "share_of_its_oxygens_on_Si": 0.12, "share_of_its_oxygens_on_Hf": 0.88}}, "Si_O_Si_bridges": 48, "oxygens_on_one_Si": 1, "O_O_bonds": 0}, "structure_from_the_learned_potentials": {"cell_angstrom": [10.5, 10.5, 30.0], "elements": "Si O Si O Si O Si Si O O O Si O Si O O O Si O O O O Si O Si O O O O Si O O O O O O Si Si Si Si Si O O O O O Si O O O O O O O O O Si O O O Si Si O O O Si O Si O O Si Si O O Hf Hf O O Hf O Hf O O O O Hf Hf O Hf O Hf O O Hf O O O O O Hf O Hf O O O O Hf O O O O Hf O O Hf O O Hf Hf O O Hf O Hf Hf O Hf O O O Hf O O O Hf O O O O O O Hf Hf O O Cs Mg Cs O Cs Cs Mg Cs O O Cs O", "tags": "0101000011111101111111011001100100101110100001111000001000010100110100101212211221211221122211122111212111112212111122111222121212212212221212221111111111111", "positions_angstrom": [[3.743, 9.258, 7.313], [6.175, 3.29, 10.6], [0.996, 9.025, 6.471], [3.896, 2.904, 13.554], [5.669, 6.847, 7.479], [3.729, 0.395, 7.526], [1.188, 6.043, 6.152], [9.689, 3.949, 5.92], [8.44, 9.315, 12.736], [1.984, 8.545, 12.437], [8.108, 4.07, 12.451], [8.723, 1.329, 9.363], [1.134, 7.62, 10.168], [1.916, 4.469, 10.859], [6.398, 7.084, 8.904], [7.741, 6.707, 13.076], [1.816, 3.168, 11.884], [7.087, 5.328, 12.421], [0.577, 4.591, 9.887], [8.924, 0.041, 10.372], [5.739, 4.846, 13.174], [3.981, 1.932, 11.024], [3.985, 4.706, 6.273], [8.486, 1.488, 12.514], [3.08, 2.209, 12.342], [5.349, 4.508, 5.347], [6.988, 3.467, 7.181], [8.561, 2.608, 10.324], [2.604, 0.687, 12.757], [10.188, 5.199, 8.586], [9.614, 4.097, 7.548], [0.176, 0.01, 12.402], [8.946, 6.193, 8.87], [3.477, 3.138, 6.512], [1.88, 5.817, 11.823], [4.702, 2.614, 8.593], [5.526, 3.264, 13.754], [8.663, 7.778, 12.252], [4.652, 3.131, 10.115], [4.295, 1.884, 7.209], [7.498, 2.709, 11.678], [2.595, 9.152, 6.164], [4.532, 5.652, 7.524], [8.241, 4.316, 5.215], [0.747, 9.041, 8.082], [3.439, 4.309, 10.216], [1.187, 7.27, 11.746], [8.216, 7.865, 10.692], [10.199, 7.274, 12.386], [8.18, 1.117, 6.177], [0.695, 7.567, 5.805], [9.844, 1.242, 8.186], [0.072, 10.287, 5.983], [0.232, 5.026, 5.334], [1.867, 10.118, 10.372], [2.716, 5.594, 5.748], [6.854, 4.629, 6.03], [5.634, 1.477, 6.396], [7.288, 1.22, 8.588], [6.268, 2.226, 12.747], [9.772, 1.103, 6.535], [9.117, 0.136, 11.995], [5.046, 8.304, 6.976], [3.22, 8.6, 8.706], [6.953, 5.694, 10.851], [7.671, 6.638, 9.777], [6.85, 6.189, 6.539], [1.727, 8.862, 9.329], [0.929, 5.877, 7.763], [10.278, 2.436, 5.736], [1.67, 10.104, 11.994], [7.044, 1.832, 7.092], [1.676, 1.388, 20.659], [3.021, 3.121, 22.772], [5.427, 1.289, 19.45], [1.772, 6.613, 24.359], [5.875, 4.868, 24.782], [1.422, 6.457, 19.017], [2.64, 10.057, 20.622], [0.626, 4.864, 24.785], [1.773, 3.116, 24.358], [4.253, 3.146, 19.24], [8.27, 3.115, 22.773], [4.139, 1.355, 21.148], [9.469, 3.236, 19.097], [9.684, 8.364, 23.254], [7.022, 3.116, 24.359], [4.132, 8.348, 21.113], [2.851, 3.11, 20.644], [0.628, 8.364, 24.779], [4.435, 8.368, 23.254], [5.549, 10.117, 22.969], [6.735, 3.06, 19.019], [5.458, 4.914, 19.418], [9.499, 1.423, 21.072], [0.627, 1.366, 24.782], [8.269, 6.619, 22.772], [9.161, 0.124, 18.823], [6.96, 4.808, 20.86], [5.182, 8.384, 19.028], [3.068, 4.869, 24.731], [8.123, 6.474, 20.674], [0.298, 6.612, 22.969], [4.086, 6.556, 19.145], [5.28, 8.382, 17.134], [10.289, 8.266, 17.302], [8.215, 10.317, 20.549], [9.168, 8.392, 20.875], [0.3, 3.116, 22.968], [3.019, 10.115, 22.771], [0.42, 1.396, 17.124], [9.685, 4.864, 23.256], [1.657, 4.854, 21.038], [6.561, 9.845, 19.51], [0.262, 1.588, 19.143], [6.951, 1.398, 20.9], [8.319, 1.369, 24.73], [1.771, 10.114, 24.356], [0.189, 8.057, 19.221], [1.142, 9.97, 19.029], [3.96, 10.142, 19.14], [9.685, 1.366, 23.255], [5.877, 1.366, 24.784], [7.021, 6.617, 24.358], [8.051, 3.085, 20.58], [3.069, 8.366, 24.729], [2.82, 6.612, 20.689], [3.069, 1.368, 24.724], [9.381, 6.347, 19.129], [8.316, 4.867, 24.727], [4.435, 4.867, 23.255], [9.462, 4.824, 21.174], [8.32, 8.366, 24.731], [8.269, 10.118, 22.773], [0.288, 4.809, 19.591], [5.548, 3.116, 22.97], [3.02, 6.616, 22.772], [5.878, 8.369, 24.781], [4.17, 4.896, 21.156], [0.296, 10.115, 22.969], [6.62, 6.959, 19.515], [4.437, 1.366, 23.253], [7.023, 10.116, 24.36], [5.548, 6.618, 22.967], [1.576, 8.269, 20.837], [9.78, 2.962, 15.077], [5.908, 3.116, 17.129], [3.22, 0.14, 16.359], [5.455, 1.293, 17.482], [5.572, 9.857, 10.567], [7.729, 6.548, 16.582], [10.442, 10.105, 17.353], [7.264, 10.233, 16.293], [5.624, 4.967, 17.483], [1.512, 3.304, 18.994], [3.215, 6.049, 16.522], [6.079, 3.146, 15.211]]}, "structure_after_r2SCAN": {"cell_angstrom": [10.5, 10.5, 30.0], "elements": "Si O Si O Si O Si Si O O O Si O Si O O O Si O O O O Si O Si O O O O Si O O O O O O Si Si Si Si Si O O O O O Si O O O O O O O O O Si O O O Si Si O O O Si O Si O O Si Si O O Hf Hf O O Hf O Hf O O O O Hf Hf O Hf O Hf O O Hf O O O O O Hf O Hf O O O O Hf O O O O Hf O O Hf O O Hf Hf O O Hf O Hf Hf O Hf O O O Hf O O O Hf O O O O O O Hf Hf O O Cs Mg Cs O Cs Cs Mg Cs O O Cs O", "tags": "0101000011111101111111011001100100101110100001111000001000010100110100101212211221211221122211122111212111112212111122111222121212212212221212221111111111111", "positions_angstrom": [[3.743, 9.258, 7.313], [6.098, 3.103, 10.675], [0.996, 9.025, 6.471], [3.68, 3.003, 13.373], [5.669, 6.847, 7.479], [3.729, 0.395, 7.526], [1.188, 6.043, 6.152], [9.689, 3.949, 5.92], [8.429, 9.201, 12.735], [1.885, 8.486, 12.47], [8.017, 3.977, 12.494], [8.709, 1.305, 9.396], [1.173, 7.545, 10.156], [1.866, 4.408, 10.856], [6.398, 7.084, 8.904], [7.673, 6.622, 13.032], [1.652, 3.037, 11.727], [7.034, 5.25, 12.375], [0.551, 4.594, 9.867], [8.927, -0.03, 10.336], [5.614, 4.891, 13.049], [3.86, 1.808, 10.967], [3.985, 4.706, 6.273], [8.163, 1.259, 12.458], [2.922, 2.145, 12.259], [5.349, 4.508, 5.347], [6.988, 3.467, 7.181], [8.52, 2.54, 10.403], [2.528, 0.625, 12.747], [10.188, 5.199, 8.586], [9.614, 4.097, 7.548], [0.084, 0.008, 12.399], [8.946, 6.193, 8.87], [3.477, 3.138, 6.512], [1.868, 5.738, 11.843], [4.702, 2.614, 8.593], [5.253, 3.394, 13.765], [8.632, 7.675, 12.254], [4.583, 3.027, 10.144], [4.295, 1.884, 7.209], [7.378, 2.607, 11.782], [2.595, 9.152, 6.164], [4.532, 5.652, 7.524], [8.241, 4.316, 5.215], [0.747, 9.041, 8.082], [3.408, 4.233, 10.246], [1.163, 7.188, 11.742], [8.168, 7.809, 10.702], [10.157, 7.135, 12.33], [8.18, 1.117, 6.177], [0.695, 7.567, 5.805], [9.844, 1.242, 8.186], [0.072, 10.287, 5.983], [0.232, 5.026, 5.334], [1.789, 10.057, 10.397], [2.716, 5.594, 5.748], [6.854, 4.629, 6.03], [5.634, 1.477, 6.396], [7.288, 1.22, 8.588], [6.14, 2.298, 12.955], [9.772, 1.103, 6.535], [9.027, 0.032, 11.974], [5.046, 8.304, 6.976], [3.22, 8.6, 8.706], [6.99, 5.551, 10.774], [7.658, 6.598, 9.771], [6.85, 6.189, 6.539], [1.72, 8.821, 9.34], [0.929, 5.877, 7.763], [10.278, 2.436, 5.736], [1.566, 10.044, 12.02], [7.044, 1.832, 7.092], [-0.196, 1.756, 20.541], [1.139, 3.493, 22.597], [3.544, 1.684, 19.247], [-0.11, 6.985, 24.184], [3.993, 5.24, 24.607], [-0.448, 6.8, 18.842], [0.772, 10.424, 20.464], [-1.256, 5.236, 24.61], [-0.109, 3.487, 24.183], [2.375, 3.506, 19.069], [6.388, 3.487, 22.598], [2.273, 1.721, 20.952], [7.602, 3.609, 18.93], [7.802, 8.735, 23.079], [5.14, 3.488, 24.184], [2.265, 8.718, 20.892], [0.985, 3.477, 20.49], [-1.254, 8.736, 24.604], [2.553, 8.739, 23.079], [3.667, 10.489, 22.794], [4.881, 3.446, 18.844], [3.567, 5.258, 19.194], [7.61, 1.787, 20.891], [-1.254, 1.738, 24.606], [6.387, 6.99, 22.597], [7.25, 0.518, 18.65], [5.059, 5.188, 20.642], [3.296, 8.761, 18.867], [1.186, 5.241, 24.556], [6.228, 6.845, 20.499], [-1.584, 6.984, 22.794], [2.216, 6.914, 18.928], [3.343, 8.768, 16.952], [8.459, 8.634, 17.14], [6.312, 10.688, 20.382], [7.279, 8.764, 20.672], [-1.582, 3.488, 22.793], [1.137, 10.487, 22.596], [-1.374, 1.747, 17.03], [7.803, 5.236, 23.08], [-0.218, 5.227, 20.905], [4.68, 10.216, 19.304], [-1.608, 1.933, 19.062], [5.054, 1.777, 20.697], [6.437, 1.741, 24.555], [-0.111, 10.486, 24.181], [-1.682, 8.403, 19.082], [-0.756, 10.34, 18.922], [2.078, 10.538, 18.946], [7.803, 1.738, 23.08], [3.995, 1.738, 24.609], [5.139, 6.988, 24.182], [6.177, 3.466, 20.422], [1.188, 8.738, 24.554], [0.958, 6.965, 20.509], [1.187, 1.739, 24.549], [7.504, 6.698, 18.957], [6.434, 5.239, 24.552], [2.553, 5.239, 23.08], [7.556, 5.198, 21.003], [6.438, 8.738, 24.556], [6.387, 10.489, 22.598], [-1.579, 5.179, 19.475], [3.667, 3.488, 22.795], [1.138, 6.988, 22.597], [3.996, 8.74, 24.606], [2.303, 5.27, 20.948], [-1.586, 10.487, 22.794], [4.754, 7.351, 19.302], [2.555, 1.738, 23.078], [5.141, 10.488, 24.185], [3.666, 6.99, 22.792], [-0.295, 8.613, 20.666], [8.496, 3.996, 15.876], [4.361, 3.483, 16.941], [1.353, 0.505, 16.248], [3.616, 1.738, 17.236], [5.483, 9.803, 11.265], [5.86, 6.97, 16.474], [8.56, 10.483, 17.23], [5.448, 10.626, 16.204], [3.744, 5.273, 17.214], [-0.37, 3.666, 18.856], [1.432, 6.65, 16.287], [5.473, 3.461, 15.309]]}, "run_times": ["melt and quench of 2 cells with the learned potential PET-MAD, 64 runs (157 atoms): 2,923 to 5,324 s each on 4 vCPUs (AMD EPYC, Intel Xeon).", "r²SCAN relaxation, 126 runs (157 atoms): 111 to 1,093 s each on 16 vCPUs (AMD EPYC, Intel Xeon).", "HSE06 single point, 4 runs (157 atoms): 379 to 848 s each on 16 vCPUs (AMD EPYC, Intel Xeon)."]}